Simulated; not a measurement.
{"formula": "Hf2ZrNi2Pd2Sb4", "space_group": "Pm", "property": "Bader charges", "method": {"name": "r²SCAN, with Bader's analysis of the density", "program": "our DFT code", "known_error": "In our tests on over 100 crystals, our DFT code's and VASP's mean charges of an element differed by 0.01 e in the median, and by about 0.3 e at most, in perchlorates, where our DFT code's match a calculation with all the electrons."}, "notes": ["Sites are numbered by element in the order of the structure's list, and are given only where an element's atoms differ by 0.05 e or more.", "A Bader charge is not an oxidation state: in a salt it's usually smaller, and in an alloy it also counts how the atoms share the space.", "Our own script averages the atoms' charges, and gives any maximum of the density on a bond between two like atoms of a non-metal or metalloid to those atoms.", "Electrons between the atoms, as in an electride, count as an atom's unless the density has a maximum there.", "The values leave out spin–orbit coupling."], "values": {"mean_charges_e": {"Hf": 1.59, "Zr": 1.52, "Ni": -0.45, "Pd": -0.7, "Sb": -0.6}, "charges_of_unlike_sites_e": {"Hf1": 1.53, "Hf2": 1.65, "Pd1": -0.61, "Pd2": -0.78, "Sb1": -0.45, "Sb2": -0.55, "Sb3": -0.85, "Sb4": -0.54}, "mean_basin_volumes_Å3": {"Hf": 15.0, "Zr": 15.0, "Ni": 14.0, "Pd": 20.4, "Sb": 26.1}}, "structure": {"cell": {"a": 6.9, "b": 4.128, "c": 7.653, "beta": 90.14}, "sites": [["Hf", "1a", 0, 0, 0], ["Hf", "1b", 0.4585, 0.5, 0.5005], ["Zr", "1a", 0.526, 0, 0.085], ["Ni", "1a", 0.596, 0, 0.7322], ["Ni", "1b", 0.3832, 0.5, 0.8486], ["Pd", "1a", 0.1381, 0, 0.3623], ["Pd", "1b", 0.8316, 0.5, 0.2207], ["Sb", "1a", 0.2232, 0, 0.6961], ["Sb", "1a", 0.7455, 0, 0.4274], ["Sb", "1b", 0.2426, 0.5, 0.1631], ["Sb", "1b", 0.752, 0.5, 0.8639]], "relaxed_in": "r²SCAN", "starting_structure": "a calculated one from the Open Quantum Materials Database"}, "ground_state": {"method": "r²SCAN", "program": "our DFT code", "energy_above_hull_meV_per_atom": 130, "magnetic_order": "none"}, "run_times": {"this_property": ["Our DFT code, r²SCAN single point with Bader charges (11 atoms, 384 k-points): 49 s on 16 vCPUs (AMD EPYC)."]}}